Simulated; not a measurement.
{"formula": "FeCr2S4", "space_group": "C2/m", "property": "electric field gradients and quadrupole couplings", "method": {"name": "r²SCAN", "program": "dft", "known_error": "In our tests on 74 crystals, none a known magnet or with a U, 83 quadrupole couplings lay typically 10% from the measured ones, but small ones can be far off, and in four salts with nearly degenerate d orbitals Fe's Mössbauer splittings were mostly 1.6 to 3 times too large."}, "notes": ["The gradients are for atoms at rest. Vzz is the tensor's principal value of largest size. A coupling is the size of eQVzz/h, for the isotope's tabulated quadrupole moment Q (Stone, IAEA, INDC(NDS)-0833, 2021). A site's number counts its element's sites in the structure's order.", "The gradients are those of the magnetic state, whose order, uneven filling of the orbitals or slight distortion can give a site a gradient or an asymmetry that the structure's symmetry forbids. Where it makes a site's atoms differ, the largest is given. An NQR line leaves out the hyperfine field of that order, which would split it.", "The remaining notes are on the crystal's structure and ground state.", "A real form can lie above another if it is made at high pressure or temperature. DFT can also misrank two forms, as r²SCAN puts rutile above anatase, and hcp Co above bcc.", "r²SCAN's large moments can open a gap in a chalcogenide or pnictide of Fe, Co or Ni that is really a metal, as FeSe is, though a real gap may also be over twice as wide.", "r²SCAN can choose the wrong magnetic order, or give one to a crystal that really has none."], "caution": "Some of these results are doubtful; see the notes after them.", "structure": {"cell": {"a": 12.849, "b": 3.458, "c": 6.03, "beta": 118.29}, "sites": [["Fe", "2a", 0, 0, 0], ["Cr", "4i", 0.2609, 0, 0.2715], ["S", "4i", 0.1299, 0, 0.4519], ["S", "4i", 0.366, 0, 0.0291]], "relaxed_in": "r²SCAN", "starting_structure": "a calculated one from the Materials Project"}, "values": {"sites": {"Fe": {"Vzz_1e21_V_per_m2": -2.23, "asymmetry": 0.54}, "Cr": {"Vzz_1e21_V_per_m2": -0.85, "asymmetry": 0.26, "isotope": "53Cr", "quadrupole_coupling_size_MHz": 3.08, "highest_NQR_line_MHz": 1.56}, "S1": {"Vzz_1e21_V_per_m2": 1.91, "asymmetry": 0.51, "Vzz_axis": "at 57° to its shortest bond (to Cr)", "isotope": "33S", "quadrupole_coupling_size_MHz": 3.2, "highest_NQR_line_MHz": 1.67}, "S2": {"Vzz_1e21_V_per_m2": -1.86, "asymmetry": 0.93, "Vzz_axis": "at 66° to its shortest bond (to Cr)", "isotope": "33S", "quadrupole_coupling_size_MHz": 3.11, "highest_NQR_line_MHz": 1.77}}}, "ground_state": {"method": "r²SCAN", "program": "dft", "energy_above_hull_meV_per_atom": 30, "magnetic_order": "ferrimagnetic", "kind_of_order_is_decided_in_this_method": false}, "notes_on_the_results": {"notes": ["By Löwdin's projections, S1's p orbital along the axis of Vzz holds 1.56 electrons, and the two across it 1.58 each on average; S2's p orbital along the axis of Vzz holds 1.61 electrons, and the two across it 1.60 each on average. These counts move charge from anions to cations, so they compare only between sites with like neighbours, and to about 0.03 electron. In our tests an imbalance of under 0.2 electron followed the gradient poorly.", "Where the asymmetry is near 1, Vzz's sign and axis say little.", "The remaining notes are on the crystal's structure and ground state.", "The crystal lies 30 meV per atom above another structure of this formula, a measured one (COD 9012149) in space group Fd-3m.", "The magnetic order is undecided, since the lowest states are too close to rank with confidence.", "The gap depends on the order: in r²SCAN and on the same k-points, another state, with opposed spins and no net moment, has a gap of 0.50 eV."]}, "run_times": {"this_property": ["r²SCAN single point with electric field gradients, 2 runs (7 atoms, spin-polarised): 57 s (1,620 k-points) and 2.1 min (3,645 k-points) on 16 vCPUs (AMD EPYC).", "r²SCAN single point (7 atoms, 432 k-points, spin-polarised): 23 s on 16 vCPUs (AMD EPYC).", "Together these used 54 vCPU-minutes."]}}